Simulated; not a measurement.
{"formula": "La2MgZnS5", "space_group": "Cmc2_1", "property": "surface energy and band edges", "of": {"face": "(0 0 1)", "terminations": ["S, with La at 0.65 Å beneath it as cut", "Zn, with S at 0.54 Å beneath it as cut"]}, "method": {"name": "r²SCAN on a slab", "program": "dft"}, "notes": ["The slab's two sides differ, so its energy and stress are their means, and any pair of numbers is in the order of the terminations.", "The slab is bare and stoichiometric. A learned potential (PET-OMat) chose its cut.", "The remaining notes are on the crystal's structure and ground state.", "The gap in r²SCAN is typically 20 to 30% too narrow, by our tests."], "caution": "Some of these results are doubtful; see the notes after them.", "structure": {"cell": {"a": 3.962, "b": 16.786, "c": 11.634}, "sites": [["La", "4a", 0, 0.1153, 0], ["La", "4a", 0, 0.1325, 0.3841], ["Mg", "4a", 0, 0.2045, 0.6759], ["Zn", "4a", 0, 0.4448, 0.2333], ["S", "4a", 0, 0.0493, 0.6332], ["S", "4a", 0, 0.2888, 0.0263], ["S", "4a", 0, 0.3123, 0.3279], ["S", "4a", 0, 0.3547, 0.687], ["S", "4a", 0, 0.4968, 0.9119]], "relaxed_in": "r²SCAN", "starting_structure": "a calculated one from the Alexandria database", "slab": {"atoms": 36, "thickness_A": 23.3, "surface_cell": {"a": 3.96, "b": 8.62, "gamma": 76.7}}}, "values": {"mean_surface_energy_J_per_m2": null, "ionisation_energy_eV": null, "electron_affinity_eV": null}, "ground_state": {"method": "r²SCAN", "program": "dft", "energy_above_hull_meV_per_atom": 15, "magnetic_order": "none"}, "notes_on_the_results": {"notes": ["As cut, the slab has an electric field inside, from a polar cut or from charge that passes between its sides, and it wasn't relaxed. Another termination of this face needn't have one. Such a field tilts a slab's levels, and makes its energy depend on its thickness. So its figures are unreliable, and none is given as a value.", "The cut breaks 6.0 La–S (3.04 Å), 6.0 Mg–S (2.67 Å) and 6.0 Zn–S (2.30 to 2.48 Å) bonds per nm², for the two new faces together."], "on_the_method": {"known_error": "None applies, since it gives no value."}}, "run_times": {"this_property": ["The learned potential PET-OMat, first guess at the structure, which DFT may not use (18 atoms): 9 s on 4 vCPUs (Intel Xeon).", "The learned potential PET-OMat, screening and relaxations of candidate slabs, 4 runs (at most 128 atoms): from 46 s (1 face) to 6.8 min (14 faces) on 16 vCPUs, summing to 11 min.", "r²SCAN relaxation in a fixed cell, 6 runs (cell with vacuum): from 21 s (36 atoms, 10 k-points, 4 steps) to 1.9 min (162 atoms, 2 k-points, 8 steps) on 16 vCPUs, summing to 4.8 min.", "r²SCAN single point, 7 runs: from 14 s (18 atoms, 36 k-points) to 36 s (18 atoms, 48 k-points) on 4 vCPUs, summing to 2.9 min.", "r²SCAN single point, 20 runs: from 10 s (36 atoms, 3×3×3 k-mesh) to 8.0 min (72 atoms, 49 k-points, cell with vacuum) on 16 vCPUs, summing to 35 min.", "r²SCAN single point with band energies, 3 runs (cell with vacuum): from 73 s (54 atoms, 12 k-points, bands at 21 k-points) to 7.5 min (162 atoms, 4 k-points, bands at 12 k-points) on 16 vCPUs, summing to 11 min.", "r²SCAN single point with band energies, 2 runs (18 atoms, bands at 1 k-point): 8 s (20 k-points) and 9 s (24 k-points) on 4 vCPUs (AMD EPYC).", "HSE06 single point with band energies (18 atoms, 24 k-points, bands at 1 k-point): 24 s on 16 vCPUs (AMD EPYC).", "HSE06 single point, 3 runs (cell with vacuum): from 77 s (36 atoms, 8 k-points) to 3.3 min (108 atoms, 2 k-points) on 16 vCPUs, summing to 7.3 min.", "Together these used 19 vCPU-hours.", "These runs were for 7 cuts of its faces together."]}}